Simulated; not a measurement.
{"formula": "Sr3Al2Si2", "space_group": "Immm", "property": "surface energy and work function", "of": {"face": "(0 1 3)", "termination": "Sr, with Al at 0.56 Å beneath it as cut"}, "method": {"name": "r²SCAN on a slab", "program": "dft", "known_error": "In our r²SCAN tests, work functions were 0.2 eV too low on average and up to 0.7 (37 faces of 16 crystals), and five elements' mean surface energies within 21% of measurement; compounds' are untested."}, "notes": ["The surface stress is rough: in our test on one face of a metal, it went from 0.8 to 1.9 N/m with the mesh and the thickness.", "The cut breaks 11.8 Sr–Al (3.32 to 3.46 Å), 11.8 Sr–Si (3.33 to 3.60 Å), 11.8 Sr–Sr (4.07 to 4.12 Å) and 2.0 Al–Al (2.57 Å) bonds per nm², for the two new faces together.", "The slab is bare and stoichiometric. A learned potential (PET-OMat) chose its cut and starting positions, from which r²SCAN relaxed it. A reconstruction may have been missed, and no other thickness was tried."], "structure": {"cell": {"a": 4.206, "b": 4.85, "c": 19.185}, "sites": [["Sr", "2a", 0, 0, 0], ["Sr", "4j", 0.5, 0, 0.1848], ["Al", "4i", 0, 0, 0.4331], ["Si", "4j", 0.5, 0, 0.3612]], "relaxed_in": "r²SCAN", "starting_structure": "a measured one from the Crystallography Open Database", "slab": {"atoms": 28, "thickness_A": 15.5, "surface_cell": {"a": 4.21, "b": 12.22, "gamma": 80.1}}}, "values": {"surface_energy_J_per_m2": 0.87, "work_function_eV": 2.22, "tensile_surface_stress_averaged_over_directions_N_per_m": 0.3, "outer_atoms_move_out_from_slab_middle_A": {"Sr": -0.24}}, "ground_state": {"method": "r²SCAN", "program": "dft", "energy_above_hull_meV_per_atom": 0, "magnetic_order": "none"}, "run_times": {"this_property": ["The learned potential PET-OMat, first guess at the structure, which DFT may not use (7 atoms): 7 s on 4 vCPUs (Intel Xeon).", "The learned potential PET-OMat, screening and relaxations of candidate slabs, 3 runs (at most 112 atoms): from 27 s (1 face) to 87 s (13 faces) on 16 vCPUs (Intel Xeon), summing to 2.5 min.", "r²SCAN relaxation in a fixed cell, 4 runs (cell with vacuum): from 11 s (14 atoms, 72 k-points, 4 steps) to 67 s (21 atoms, 36 k-points, 5 steps) on 16 vCPUs (AMD EPYC), summing to 2.9 min.", "r²SCAN single point, 8 runs: from 19 s (14 atoms, 156 k-points, cell with vacuum) to 54 s (21 atoms, 78 k-points, cell with vacuum) on 16 vCPUs (AMD EPYC), summing to 4.3 min.", "Together these used 2.6 vCPU-hours.", "These runs were for 4 cuts of its faces together."]}}